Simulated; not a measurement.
{"formula": "VRu", "space_group": "P2/m", "property": "plasma frequency and Fermi velocity", "method": {"name": "r²SCAN", "program": "The DFT code and BoltzTraP2 26.3.1", "known_error": "In our tests on 28 metals, its plasma frequencies missed the measured ones by 13% in the median and were mostly too high, most of all in the magnets Fe and FeSn, at 1.7 and 2.6 times the measured."}, "notes": ["BoltzTraP2 interpolated the bands from 2567 irreducible k-points. The sums over the Fermi surface are at 300 K, without spin–orbit coupling. The plasma frequency is Drude's, unscreened. All electrons are taken to have one mean free path λ, which isn't calculated. Correlations that make electrons heavier are left out.", "These are the figures of the magnetic order that is given, and can change much with that order.", "The remaining notes are on the crystal's structure and ground state.", "r²SCAN can give a metal moments that are too large, or that the real one lacks, and can choose the wrong order."], "caution": "The crystal's structure or ground state is in some doubt; see the notes after the results.", "values": {"plasma_frequency_eV": 3.17, "rms_fermi_velocity_1e5_m_per_s": 3.36, "resistivity_times_mean_free_path_1e-16_ohm_m2": 18.5, "lowest_plasma_frequency_eV": 2.5, "highest_plasma_frequency_eV": 3.72, "resistivity_times_mean_free_path_along_best_axis_1e-16_ohm_m2": 13.4, "resistivity_times_mean_free_path_along_worst_axis_1e-16_ohm_m2": 28.1}, "structure": {"cell": {"a": 4.305, "b": 2.906, "c": 6.637, "beta": 103.88}, "sites": [["V", "1a", 0, 0, 0], ["V", "2m", 0.3688, 0, 0.6493], ["Ru", "1e", 0.5, 0.5, 0], ["Ru", "2n", 0.1144, 0.5, 0.3134]], "relaxed_in": "r²SCAN", "starting_structure": "a calculated one from the Alexandria database"}, "ground_state": {"method": "r²SCAN", "program": "dft", "energy_above_hull_meV_per_atom": 7, "magnetic_order": "antiferromagnetic"}, "notes_on_the_results": {"notes": ["The plasma frequency is 3.72 eV along b, 3.18 at 8° from a and 2.50 at 8° from the normal to the ab plane, with a root mean square of 3.17. On their own k-mesh, these sums have 0.46 states per eV and atom at the Fermi level.", "The resistivity times λ is 13.4 × 10⁻¹⁶ Ω m² along b, 19.3 at 5° from a and 28.1 at 5° from the normal to the ab plane, with a harmonic mean of 18.5.", "The remaining notes are on the crystal's structure and ground state.", "The crystal's relaxation began in space group Amm2 with 6 atoms in the primitive cell, and didn't keep that symmetry.", "Against the structure on which the magnetic orders were first compared, the lowest one's relaxation strains the crystal by up to 4.5% and shifts atoms by up to 0.13 Å."]}, "run_times": {"this_property": ["r²SCAN single point with band energies, 13 runs (12 atoms, 546 k-points, spin-polarised): from 48 s to 1.9 min (both of those: bands at 428 k-points) on 16 vCPUs (Intel Xeon), summing to 18 min.", "BoltzTraP2, band interpolation and Boltzmann transport, 4 runs (12 atoms, 24 bands): from 8 s (350 irreducible k-points) to 49 s (2,567 irreducible k-points) on 4 vCPUs (AMD EPYC), summing to 82 s.", "Together these used 4.8 vCPU-hours."]}}